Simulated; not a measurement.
{"formula": "Ba4IrPd", "space_group": "C2/c", "property": "Bader charges", "method": {"name": "r²SCAN+rVV10, with Bader's analysis of the density", "program": "our DFT code", "known_error": "In our tests on over 100 crystals, our DFT code's and VASP's mean charges of an element differed by 0.01 e in the median, and by about 0.3 e at most, in perchlorates, where our DFT code's match a calculation with all the electrons."}, "notes": ["Sites are numbered by element in the order of the structure's list, and are given only where an element's atoms differ by 0.05 e or more.", "A Bader charge is not an oxidation state: in a salt it's usually smaller, and in an alloy it also counts how the atoms share the space.", "Our own script averages the atoms' charges, and gives any maximum of the density on a bond between two like atoms of a non-metal or metalloid to those atoms.", "The values leave out spin–orbit coupling."], "caution": "Some of these results are doubtful; see the notes after them.", "structure": {"cell": {"a": 9.154, "b": 17.613, "c": 7.714, "beta": 126.21}, "sites": [["Ba", "8f", 0.2372, 0.1858, 0.2482], ["Ba", "8f", 0.2406, 0.0502, 0.738], ["Ir", "4e", 0, 0.0813, 0.25], ["Pd", "4e", 0, 0.5766, 0.25]], "relaxed_in": "r²SCAN+rVV10", "starting_structure": "a calculated one from the Alexandria database"}, "values": {"mean_charges_e": null}, "ground_state": {"method": "r²SCAN+rVV10", "program": "our DFT code", "energy_above_hull_meV_per_atom": 64, "magnetic_order": "ferromagnetic", "kind_of_order_is_decided_in_this_method": false}, "notes_on_the_results": {"notes": ["A run for this analysis departs from the ground state's: a moment differs by 0.67 μB. So one of the two isn't converged, or they are in different states. For that reason its figures, which follow, don't count as the crystal's values.", "Bader charges, in e, as each element's mean: Ba +0.86, Ir −1.93 and Pd −1.51.", "Where an element's atoms differ, their charges by site are: Ba1 +0.70 and Ba2 +1.02.", "The atoms' regions have mean volumes, in Å³, of: Ba 41.3, Ir 43.1 and Pd 42.7.", "The remaining notes are on the crystal's structure and ground state.", "The magnetic order is undecided, since a rougher run with opposed spins, which are slight within the atomic spheres, ended near or below parallel spins and wasn't followed up. DFT often gives a metal weak moments that the real one lacks, so this one's may not be real."]}, "run_times": {"this_property": ["Our DFT code, r²SCAN+rVV10 single point with Bader charges (12 atoms, 189 k-points, spin-polarised): 3.4 min on 16 vCPUs (AMD EPYC)."]}}